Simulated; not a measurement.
{"series": "H that leaves one passivated site, to end in a nearby bond (at H136, a dangling bond on Si, backed by three Si (a model of the Pb1 centre)) in a stack of SiO₂ on Si(001), by the charge", "what_changes": "the charge", "about": "These values are gathered from the members' own records, and the series may have further members that aren't given here. A pair of members is compared in the methods that have both. The methods disagree on it if two put it in opposite orders, each by more than any stated margin, and it's otherwise too close to tell if one is within that margin. Signs are counted likewise. A percentage is null where the mean size is within the margin. Agreement between methods doesn't show that they're right.", "quantities": [{"quantity": "the top's height over the separated reactants, with the site neutral, any molecule in the gas and any carrier at the band edge of Si, in eV", "methods_and_checks": [{"for": ["−1", "+1"], "about": "Plane-wave PAW DFT, with waves that fade out about a cutoff of 510 eV and end at 561, the one k-point (¼, ¼, ¼) and 0.01 eV of Gaussian smearing. A learned potential proposed each route, and r²SCAN and HSE06 each relaxed its ends and its elastic band, unless a member's note says otherwise. The other hybrids are single points on HSE06's path, and the other functionals on r²SCAN's. Each member has its own lowest route, so the partner atoms can differ, as well as what the series changes. A route has a start and an end. Each is this route's own local minimum, with the reactants or the products side by side, and their lowest form can lie well under it. Against 10 measured activation energies of H₂'s reaction with dangling bonds and of the H's loss, with zero-point terms, HSE06 was 0.35 eV off on average (16% of their size). That missed our marks, but beat predicting no change between like cases. The others' mean misses were: HISS 0.36 eV (17%), r²SCAN 0.39 eV (18%). At the Si and Ge of a channel, its barriers counted from H₂ in the gas were on average 0.33 eV too low (21%), and its energies to free an H atom 0.48 eV too high (18%). Some of the measured barriers count from H₂ dissolved in the oxide, which could move that first error by 0.1 eV (6%) either way. Those are all in Si, SiGe, SiC or SiO₂, and no other material's, passivant's or step's energy was checked. For SiO₂ on Si(001), the HSE06 barrier for holes from Si into amorphous SiO₂, as a mean over its interfaces, is 0.74 eV (17%) under the median of 4 laboratories' measurements. For SiO₂ on Si(001), the HSE06 barrier for electrons from the valence edge of Si into amorphous SiO₂, as a mean over its interfaces, is 0.49 eV (12%) under the median of 2 laboratories' measurements."}, {"for": ["no added charge"], "about": "Plane-wave PAW DFT, with waves that fade out about a cutoff of 510 eV and end at 561, the one k-point (¼, ¼, ¼) and 0.01 eV of Gaussian smearing. A learned potential proposed each route, and r²SCAN and HSE06 each relaxed its ends and its elastic band, unless a member's note says otherwise. The other hybrids are single points on HSE06's path, and the other functionals on r²SCAN's. Each member has its own lowest route, so the partner atoms can differ, as well as what the series changes. A route has a start and an end. Each is this route's own local minimum, with the reactants or the products side by side, and their lowest form can lie well under it. Against 10 measured activation energies of H₂'s reaction with dangling bonds and of the H's loss, with zero-point terms, HSE06 was 0.35 eV off on average (16% of their size). That missed our marks, but beat predicting no change between like cases. The others' mean misses were: HISS 0.36 eV (17%), r²SCAN 0.39 eV (18%). At the Si and Ge of a channel, its barriers counted from H₂ in the gas were on average 0.33 eV too low (21%), and its energies to free an H atom 0.48 eV too high (18%). Some of the measured barriers count from H₂ dissolved in the oxide, which could move that first error by 0.1 eV (6%) either way. Those are all in Si, SiGe, SiC or SiO₂, and no other material's, passivant's or step's energy was checked."}], "members": [{"member": "−1", "note": "It breaks Si4–Si17 and Si7–H259. It forms Si4–H259 and Si17–H259. In HSE06 the path passes a well of at least 0.32 eV, so it is more than one step, and only one of its tops was climbed. In r²SCAN the path passes a well of at least 0.24 eV, so it is more than one step, and only one of its tops was climbed.", "HSE06": 2.87, "HISS": 3.1, "r²SCAN": 2.81}, {"member": "no added charge", "note": "It breaks Si4–Si17 and Si7–H259. It forms Si4–H259 and Si17–H259.", "HSE06": 2.64, "HISS": 2.91, "r²SCAN": 2.53, "RPBE": 2.41}, {"member": "+1", "note": "It breaks Si4–Si17 and Si7–H259. It forms Si4–H259 and Si17–H259.", "HSE06": 2.41, "HISS": 2.42, "r²SCAN": 2.51}], "agreement": {"margin": 0.05, "all methods": {"on_each_member's_sign": {"agree": 3, "disagree": 0}, "on_each_pair's_order": {"agree": 2, "disagree": 0, "too_close_to_tell": 1}}, "HISS against HSE06": {"on_each_member's_sign": {"agree": 3, "disagree": 0}, "on_each_pair's_order": {"agree": 3, "disagree": 0}, "mean_difference": 0.17, "mean_absolute_difference_as_percent_of_the_mean_size": 6.4, "mean_absolute_difference_in_changes_between_members_as_percent_of_their_mean_size": 56.5}, "r²SCAN against HSE06": {"on_each_member's_sign": {"agree": 3, "disagree": 0}, "on_each_pair's_order": {"agree": 2, "disagree": 0, "too_close_to_tell": 1}, "mean_difference": -0.0233, "mean_absolute_difference_as_percent_of_the_mean_size": 3.4, "mean_absolute_difference_in_changes_between_members_as_percent_of_their_mean_size": 45.7}}}, {"quantity": "the reverse barrier, in eV", "methods_and_checks": [{"for": ["no added charge"], "about": "Plane-wave PAW DFT, with waves that fade out about a cutoff of 510 eV and end at 561, the one k-point (¼, ¼, ¼) and 0.01 eV of Gaussian smearing. A learned potential proposed each route, and r²SCAN and HSE06 each relaxed its ends and its elastic band, unless a member's note says otherwise. The other hybrids are single points on HSE06's path, and the other functionals on r²SCAN's. Each member has its own lowest route, so the partner atoms can differ, as well as what the series changes. A route has a start and an end. Each is this route's own local minimum, with the reactants or the products side by side, and their lowest form can lie well under it. Against 10 measured activation energies of H₂'s reaction with dangling bonds and of the H's loss, with zero-point terms, HSE06 was 0.35 eV off on average (16% of their size). That missed our marks, but beat predicting no change between like cases. The others' mean misses were: HISS 0.36 eV (17%), r²SCAN 0.39 eV (18%). At the Si and Ge of a channel, its barriers counted from H₂ in the gas were on average 0.33 eV too low (21%), and its energies to free an H atom 0.48 eV too high (18%). Some of the measured barriers count from H₂ dissolved in the oxide, which could move that first error by 0.1 eV (6%) either way. Those are all in Si, SiGe, SiC or SiO₂, and no other material's, passivant's or step's energy was checked."}, {"for": ["+1"], "about": "Plane-wave PAW DFT, with waves that fade out about a cutoff of 510 eV and end at 561, the one k-point (¼, ¼, ¼) and 0.01 eV of Gaussian smearing. A learned potential proposed each route, and r²SCAN and HSE06 each relaxed its ends and its elastic band, unless a member's note says otherwise. The other hybrids are single points on HSE06's path, and the other functionals on r²SCAN's. Each member has its own lowest route, so the partner atoms can differ, as well as what the series changes. A route has a start and an end. Each is this route's own local minimum, with the reactants or the products side by side, and their lowest form can lie well under it. Against 10 measured activation energies of H₂'s reaction with dangling bonds and of the H's loss, with zero-point terms, HSE06 was 0.35 eV off on average (16% of their size). That missed our marks, but beat predicting no change between like cases. The others' mean misses were: HISS 0.36 eV (17%), r²SCAN 0.39 eV (18%). At the Si and Ge of a channel, its barriers counted from H₂ in the gas were on average 0.33 eV too low (21%), and its energies to free an H atom 0.48 eV too high (18%). Some of the measured barriers count from H₂ dissolved in the oxide, which could move that first error by 0.1 eV (6%) either way. Those are all in Si, SiGe, SiC or SiO₂, and no other material's, passivant's or step's energy was checked. For SiO₂ on Si(001), the HSE06 barrier for holes from Si into amorphous SiO₂, as a mean over its interfaces, is 0.74 eV (17%) under the median of 4 laboratories' measurements. For SiO₂ on Si(001), the HSE06 barrier for electrons from the valence edge of Si into amorphous SiO₂, as a mean over its interfaces, is 0.49 eV (12%) under the median of 2 laboratories' measurements."}], "members": [{"member": "no added charge", "note": "It breaks Si4–Si17 and Si7–H259. It forms Si4–H259 and Si17–H259.", "HSE06": 0.67, "HISS": 0.78, "r²SCAN": 0.65, "RPBE": 0.59}, {"member": "+1", "note": "It breaks Si4–Si17 and Si7–H259. It forms Si4–H259 and Si17–H259.", "HSE06": 0.68, "HISS": 0.82, "r²SCAN": 0.64}], "agreement": {"margin": 0.05, "all methods": {"on_each_member's_sign": {"agree": 2, "disagree": 0}, "on_each_pair's_order": {"agree": 0, "disagree": 0, "too_close_to_tell": 1}}, "HISS against HSE06": {"on_each_member's_sign": {"agree": 2, "disagree": 0}, "on_each_pair's_order": {"agree": 0, "disagree": 0, "too_close_to_tell": 1}, "mean_difference": 0.125, "mean_absolute_difference_as_percent_of_the_mean_size": 18.5, "mean_absolute_difference_in_changes_between_members_as_percent_of_their_mean_size": null}, "r²SCAN against HSE06": {"on_each_member's_sign": {"agree": 2, "disagree": 0}, "on_each_pair's_order": {"agree": 0, "disagree": 0, "too_close_to_tell": 1}, "mean_difference": -0.03, "mean_absolute_difference_as_percent_of_the_mean_size": 4.4, "mean_absolute_difference_in_changes_between_members_as_percent_of_their_mean_size": null}}}]}